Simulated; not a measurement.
{"formula": "MnHCO3", "space_group": "P2_1/c", "property": "electric field gradients and quadrupole couplings", "method": {"name": "r²SCAN+U+rVV10 (U = 1.7 eV on Mn)", "program": "dft", "known_error": "In our tests on 74 crystals, none a known magnet or with a U, 83 quadrupole couplings lay typically 10% from the measured ones, but small ones can be far off, and in four salts with nearly degenerate d orbitals Fe's Mössbauer splittings were mostly 1.6 to 3 times too large."}, "notes": ["The gradients are for atoms at rest. Vzz is the tensor's principal value of largest size. A coupling is the size of eQVzz/h, for the isotope's tabulated quadrupole moment Q (Stone, IAEA, INDC(NDS)-0833, 2021). A site's number counts its element's sites in the structure's order.", "The gradients are those of the magnetic state, whose order, uneven filling of the orbitals or slight distortion can give a site a gradient or an asymmetry that the structure's symmetry forbids. Where it makes a site's atoms differ, the largest is given. An NQR line leaves out the hyperfine field of that order, which would split it.", "Our tests had no ²H. Where water or a CH₃, NH₃ or NH₄ group turns, a measured coupling is an average, and can be far smaller.", "The remaining notes are on the crystal's structure and ground state.", "In our tests on oxides of divalent Mn or Ni, the gap in r²SCAN with a U was mostly too narrow, by up to 1.8 eV.", "r²SCAN+U+rVV10 can choose the wrong magnetic order, or give one to a crystal that really has none."], "structure": {"cell": {"a": 10.723, "b": 5.689, "c": 13.759, "beta": 119.48}, "sites": [["Mn", "4e", 0.039, 0.228, 0.2018], ["Mn", "4e", 0.2881, 0.7402, 0.3003], ["Mn", "4e", 0.3721, 0.221, 0.7046], ["H", "4e", 0.1306, 0.5255, 0.112], ["H", "4e", 0.1839, 0.4931, 0.8908], ["H", "4e", 0.4757, 0.0011, 0.1149], ["C", "4e", 0.1604, 0.576, 0.5423], ["C", "4e", 0.1841, 0.1087, 0.9705], ["C", "4e", 0.4948, 0.5984, 0.037], ["O", "4e", 0.0739, 0.7382, 0.4927], ["O", "4e", 0.1213, 0.0671, 0.8674], ["O", "4e", 0.1333, 0.5573, 0.8156], ["O", "4e", 0.1806, 0.0422, 0.6866], ["O", "4e", 0.2302, 0.5443, 0.6467], ["O", "4e", 0.2614, 0.2167, 0.5177], ["O", "4e", 0.412, 0.7328, 0.4901], ["O", "4e", 0.4277, 0.0703, 0.3591], ["O", "4e", 0.4739, 0.5694, 0.3107]], "relaxed_in": "r²SCAN+U+rVV10 (U = 1.7 eV on Mn)", "starting_structure": "a measured one from the Crystallography Open Database"}, "values": {"sites": {"Mn1": {"Vzz_1e21_V_per_m2": 4.88, "asymmetry": 0.45, "Vzz_axis": "at 82° to its shortest bond (to O)", "isotope": "55Mn", "quadrupole_coupling_size_MHz": 38.9, "highest_NQR_line_MHz": 11.3}, "Mn2": {"Vzz_1e21_V_per_m2": 6.95, "asymmetry": 0.57, "Vzz_axis": "at 87° to its shortest bond (to O)", "isotope": "55Mn", "quadrupole_coupling_size_MHz": 55.4, "highest_NQR_line_MHz": 15.8}, "Mn3": {"Vzz_1e21_V_per_m2": 6.32, "asymmetry": 0.55, "Vzz_axis": "at 78° to its shortest bond (to O)", "isotope": "55Mn", "quadrupole_coupling_size_MHz": 50.4, "highest_NQR_line_MHz": 14.4}, "H1": {"Vzz_1e21_V_per_m2": 3.85, "asymmetry": 0.02, "isotope": "2H", "quadrupole_coupling_size_MHz": 0.266, "highest_NQR_line_MHz": 0.201}, "H2": {"Vzz_1e21_V_per_m2": 3.84, "asymmetry": 0.02, "isotope": "2H", "quadrupole_coupling_size_MHz": 0.266, "highest_NQR_line_MHz": 0.2}, "H3": {"Vzz_1e21_V_per_m2": 3.88, "asymmetry": 0.02, "isotope": "2H", "quadrupole_coupling_size_MHz": 0.268, "highest_NQR_line_MHz": 0.202}, "C1": {"Vzz_1e21_V_per_m2": 3.74, "asymmetry": 0.34}, "C2": {"Vzz_1e21_V_per_m2": 3.74, "asymmetry": 0.32}, "C3": {"Vzz_1e21_V_per_m2": 3.7, "asymmetry": 0.32}, "O1": {"Vzz_1e21_V_per_m2": -12.2, "asymmetry": 0.42, "isotope": "17O", "quadrupole_coupling_size_MHz": 7.53, "highest_NQR_line_MHz": 2.19}, "O2": {"Vzz_1e21_V_per_m2": -11.9, "asymmetry": 0.62, "isotope": "17O", "quadrupole_coupling_size_MHz": 7.34, "highest_NQR_line_MHz": 2.07}, "O3": {"Vzz_1e21_V_per_m2": 10.0, "asymmetry": 0.08, "isotope": "17O", "quadrupole_coupling_size_MHz": 6.21, "highest_NQR_line_MHz": 1.86}, "O4": {"Vzz_1e21_V_per_m2": 10.2, "asymmetry": 0.12, "isotope": "17O", "quadrupole_coupling_size_MHz": 6.33, "highest_NQR_line_MHz": 1.89}, "O5": {"Vzz_1e21_V_per_m2": -11.5, "asymmetry": 0.72, "isotope": "17O", "quadrupole_coupling_size_MHz": 7.13, "highest_NQR_line_MHz": 1.97}, "O6": {"Vzz_1e21_V_per_m2": -11.8, "asymmetry": 0.55, "isotope": "17O", "quadrupole_coupling_size_MHz": 7.3, "highest_NQR_line_MHz": 2.08}, "O7": {"Vzz_1e21_V_per_m2": -11.8, "asymmetry": 0.54, "isotope": "17O", "quadrupole_coupling_size_MHz": 7.3, "highest_NQR_line_MHz": 2.08}, "O8": {"Vzz_1e21_V_per_m2": -11.4, "asymmetry": 0.74, "isotope": "17O", "quadrupole_coupling_size_MHz": 7.04, "highest_NQR_line_MHz": 1.94}, "O9": {"Vzz_1e21_V_per_m2": 10.5, "asymmetry": 0.1, "isotope": "17O", "quadrupole_coupling_size_MHz": 6.52, "highest_NQR_line_MHz": 1.95}}}, "ground_state": {"method": "r²SCAN+U+rVV10", "program": "dft", "energy_above_hull_meV_per_atom": 72, "magnetic_order": "antiferromagnetic"}, "notes_on_the_results": {"notes": ["By Löwdin's projections, Mn1's d orbitals hold 5.21 electrons, and dxy + dx²−y² − (dxz + dyz)/2 − dz² is +0.03, with z along the axis of Vzz; Mn2's d orbitals hold 5.21 electrons, and dxy + dx²−y² − (dxz + dyz)/2 − dz² is +0.05, with z along the axis of Vzz; Mn3's d orbitals hold 5.21 electrons, and dxy + dx²−y² − (dxz + dyz)/2 − dz² is +0.04, with z along the axis of Vzz. These counts move charge from anions to cations, so they compare only between sites with like neighbours, and to about 0.03 electron. A positive imbalance makes Vzz more positive, but uneven p orbitals, which aren't counted, often outweigh it."]}, "run_times": {"this_property": ["r²SCAN+U+rVV10 single point with electric field gradients (144 atoms, 30 k-points, spin-polarised): 22 min on 16 vCPUs (AMD EPYC).", "r²SCAN+U+rVV10 single point (144 atoms, 30 k-points, spin-polarised): 4.1 min on 32 vCPUs (AMD EPYC).", "Together these used 8.0 vCPU-hours."]}}